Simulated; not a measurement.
{"formula": "Ag6Ga", "space_group": "R-3m", "property": "electric field gradients and quadrupole couplings", "method": {"name": "r²SCAN", "program": "dft", "known_error": "In our tests on 74 crystals, 83 quadrupole couplings of various elements lay typically 10% from the measured ones, and within 25% four times in five, though small ones can be far off."}, "caution": "Some of these results are doubtful; see the notes after them.", "values": {"sites": null}, "structure": {"cell": {"a": 4.595, "c": 19.683}, "sites": [["Ag", "6c", 0, 0, 0.1407], ["Ag", "6c", 0, 0, 0.2875], ["Ag", "6c", 0, 0, 0.4296], ["Ga", "3a", 0, 0, 0]], "relaxed_in": "r²SCAN", "starting_structure": "a calculated one from the Alexandria database"}, "ground_state": {"method": "r²SCAN", "program": "dft", "energy_above_hull_meV_per_atom": 41, "magnetic_order": "none"}, "notes_on_the_results": {"notes": ["The gradients are for atoms at rest. Vzz is the tensor's principal value of largest size, in 10²¹ V/m², and η its asymmetry. C_Q is the size of eQVzz/h, for ⁶⁹Ga, which has spin 3/2 and Q = +171 mb (Stone, IAEA, INDC(NDS)-0833, 2021). A site's number counts its element's sites in the structure's order. None is given as a value, since a gradient at Ga didn't settle.", "The gradient at Ga didn't settle, since its Vzz of about −0.16 changes by 0.18 on a coarser mesh of k-points.", "Vzz at other sites: Ag1 +0.86, Ag2 −0.74, Ag3 −0.10. Vzz at Ag3 is unsure, since it changes much with the k-points.", "At another element's site that isn't called unsure, a coarser mesh of k-points may change the gradient by up to a quarter, or by 0.04 × 10²¹ V/m² where it is small."]}, "run_times": {"this_property": ["r²SCAN single point with electric field gradients (7 atoms, 4,000 k-points): 12 s on 16 vCPUs (AMD EPYC).", "r²SCAN single point with electric field gradients (7 atoms, 1,568 k-points): 19 s on 4 vCPUs (AMD EPYC).", "Together these used 4.5 vCPU-minutes."]}}